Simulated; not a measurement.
{"formula": "YAuSi3", "space_group": "P2/m", "property": "Bader charges", "method": {"name": "r²SCAN, with Bader's analysis of the density", "program": "our DFT code", "known_error": "In our tests on over 100 crystals, our DFT code's and VASP's mean charges of an element differed by 0.01 e in the median, and by about 0.3 e at most, in perchlorates, where our DFT code's match a calculation with all the electrons."}, "notes": ["Sites are numbered by element in the order of the structure's list, and are given only where an element's atoms differ by 0.05 e or more.", "A Bader charge is not an oxidation state: in a salt it's usually smaller, and in an alloy it also counts how the atoms share the space.", "Our own script averages the atoms' charges, and gives any maximum of the density on a bond between two like atoms of a non-metal or metalloid to those atoms.", "Electrons between the atoms, as in an electride, count as an atom's unless the density has a maximum there.", "The values leave out spin–orbit coupling."], "values": {"mean_charges_e": {"Y": 1.72, "Au": -1.38, "Si": -0.11}, "charges_of_unlike_sites_e": {"Si1": 0.04, "Si2": 0.24, "Si3": -0.63}, "mean_basin_volumes_Å3": {"Y": 15.4, "Au": 24.7, "Si": 17.8}}, "structure": {"cell": {"a": 4.328, "b": 3.948, "c": 11.053, "beta": 98.7}, "sites": [["Y", "2m", 0.1964, 0, 0.347], ["Au", "2n", 0.3147, 0.5, 0.7708], ["Si", "2m", 0.432, 0, 0.0986], ["Si", "2n", 0.1019, 0.5, 0.1062], ["Si", "2n", 0.2716, 0.5, 0.5494]], "relaxed_in": "r²SCAN", "starting_structure": "a calculated one from the Alexandria database"}, "ground_state": {"method": "r²SCAN", "program": "our DFT code", "energy_above_hull_meV_per_atom": 97, "magnetic_order": "none"}, "run_times": {"this_property": ["Our DFT code, r²SCAN single point with Bader charges (10 atoms, 480 k-points): 11 s on 16 vCPUs (AMD EPYC)."]}}